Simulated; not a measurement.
{"formula": "MgZnSe2", "space_group": "Pmn2_1", "property": "point defect", "of": {"defect": "Mg vacancy"}, "method": {"name": "r²SCAN+rVV10 supercell at one k-point, searched from several starting structures in PBEsol, corrected for its size, and set against HSE06's band edges", "program": "VASP 6.6.1, with our DFT code for the band edges and the permittivity, and pydefect 0.10.1 for the correction", "known_error": "This sort of defect wasn't checked systematically, but donors' levels deeper than 0.1 eV were 0.4 eV from measured ones on average, and anion vacancies' 0.6 eV, and localised holes were up to 0.8 eV too deep; formation energies were 0.5 eV off for Schottky and Frenkel pairs, nearly all in halides, and a like calculation of neutral oxygen vacancies was 0.8 eV off."}, "notes": ["Charges from +4 to −2 were calculated, in a supercell of 48 atoms whose images lie 10.0 Å apart. There, at one mean-value k-point, away from Γ, VASP relaxed 50 defect structures with PBEsol, and then, with r²SCAN+rVV10, the best at each charge that the defect held. A relaxation stops, often at its first step in the second functional, once it is predicted to gain under 4 meV more in the first or 8 meV in the second, and that gain is counted. One that runs out of steps may have up to 50 meV left. The size correction (after Kumagai and Oba) uses a static permittivity of 7.8 to 8.0 by axis.", "At a charge of 0 or above, the vacancy's holes can bond the anions around it in many ways. So further starting structures brought those anions together, or moved one towards the empty site. The most promising new structures, if any, were also relaxed in r²SCAN+rVV10, and count where it finds them clearly lower. A still lower one isn't ruled out.", "The remaining notes are on the crystal's structure and ground state.", "The gap in r²SCAN+rVV10 is typically 20 to 30% too narrow, by our tests."], "caution": "Some of these results are doubtful; see the notes after them.", "values": {"host_band_gap_eV": 2.98, "stable_charges": [2, -1, -2], "transition_levels": [{"charges": "+2/-1", "above_valence_band_eV": null, "below_conduction_band_eV": null}, {"charges": "-1/-2", "above_valence_band_eV": 1.5, "below_conduction_band_eV": 1.48, "kind": "hole localised at the defect"}], "formation_energy_with_fermi_level_at_valence_band_top_eV": {"+3": 1.52, "+2": 1.29, "0": 2.68, "-1": 3.03, "-2": 4.53}, "formation_energy_with_fermi_level_in_mid_gap_eV": 1.54, "growth_for_these_energies": {"favours_the_defect": "most", "chemical_potentials_from_elements_at_0_K_eV": {"Mg": -2.88}, "in_equilibrium_with": ["the phases into which the crystal would decompose, in its place", "solid MgSe from the Materials Project", "solid MgSe₂ from the Materials Project"]}, "opposite_growth": {"chemical_potentials_from_elements_at_0_K_eV": {"Mg": -1.29}, "in_equilibrium_with": ["the phases into which the crystal would decompose, in its place", "elemental Zn", "solid MgSe from the Materials Project", "solid ZnSe from the Materials Project"], "adds_to_formation_energy_eV": 1.59}, "unpaired_electrons": {"+2": 0, "-1": 1, "-2": 0}, "capture_of_a_carrier": {"charge_before": -1, "captures": "electron", "zero_phonon_line_eV": 1.48, "relaxation_energy_eV": 0.4, "mean_phonon_energy_meV": 26, "huang_rhys_factor": 15.0, "classical_barrier_to_nonradiative_capture_eV": 0.75, "emission_peak_if_radiative_eV": 1.09, "emission_width_at_300_K_eV": 0.35}}, "structure": {"cell": {"a": 4.08, "b": 8.203, "c": 5.783}, "sites": [["Mg", "2a", 0, 0.1315, 0], ["Zn", "2a", 0, 0.6188, 0.004], ["Se", "2a", 0, 0.3832, 0.264], ["Se", "2a", 0, 0.8679, 0.2374]], "relaxed_in": "r²SCAN+rVV10", "starting_structure": "a calculated one from the Alexandria database"}, "ground_state": {"method": "r²SCAN+rVV10", "program": "our DFT code", "energy_above_hull_meV_per_atom": 25, "magnetic_order": "none"}, "notes_on_the_results": {"notes": ["Aligned by the mean electrostatic potential, HSE06's valence-band top lies 0.34 eV below r²SCAN+rVV10's, and its conduction-band bottom 0.16 eV above r²SCAN+rVV10's, whose gap is 2.48 eV with the supercell's settings. Unless it is said below, a deep level stays put while those edges move, so its depth changes by that edge's shift.", "The level (+2/−1) isn't settled, since if the localised hole comes out too deep, it comes out too near the valence band. The crossing (+2/−2) doesn't depend on that, and lies 0.81 eV above the valence-band top. At the level (−1/−2) the hole is localised on a single Se (one with 2 Mg and 1 Zn neighbours). Its energy is taken from the orbital that it empties, in the distorted cell with that orbital filled, since r²SCAN would spread it out, and moves with the valence-band top from r²SCAN to HSE06.", "At a charge of −2, its 4 nearest Se (at first 2.55 Å away) move about 0.15 Å inwards. At a charge of +2, one Se atom nearby moves 3.2 Å, into the empty site, and then has 3 Se at 2.54 to 2.65 Å. At a charge of −1 the defect has the localised hole. 70% of its orbital is on one Se. The Se's bond to Zn, of 2.38 Å, lengthens by 0.10 Å, and its 2 bonds to Mg, of 2.49 Å, lengthen by 0.10 Å. The Se moves 0.29 Å relative to those neighbours.", "At a charge of 0 it or the atoms near it can rearrange, but the best such structure that was found misses being stable by 0.23 eV where it comes nearest: one Se atom nearby moves 1.3 Å towards the site, and then has 1 Se at 2.44 Å and 2 Mg at 2.67 Å.", "These energies put the crystal 25 meV per atom above its competing phases of other formulas, which is within the functional's error, so it is taken as level with them, which narrows the chemical potentials' range or fixes them.", "At a charge of −1 the defect can capture an electron from the conduction-band bottom, which frees 1.48 eV. The atoms then move, by 3.8 amu^½ Å in mass-weighted distance, and give 0.40 eV to phonons, so the emission peaks at 1.09 eV. Of that relaxation, 0.08 eV is the correction for the cell's size, mostly for the ions' polarisation beyond it. The motion and its forces are only those within the cell. By the forces that set off that motion, the phonons' mean energy is 26 meV, and so the Huang–Rhys factor is 15. That makes the band 0.24 eV wide at half its height in the cold, and 0.35 eV at 300 K. The two states' parabolas cross 0.75 eV up, which is the classical barrier to capture without light. Any error in HSE06's gap passes into these energies. Stiff modes rule the phonons' mean energy, so the Huang–Rhys factor is a lower bound. In our tests in GaN, this method's emission peaks were 0.15 to 0.9 eV too low.", "These numbers aren't settled, and are only for information. Counted from the valence-band top, the runs put the level (+2/−1) at 0.58 eV.", "With the Fermi level less than 0.72 eV below the conduction-band bottom its energy is below zero, so it would form until it had pushed the Fermi level back.", "At a charge of +2 it has in effect become Se on Mg's site beside a vacancy of Se. No barrier to that change was calculated, so a plain vacancy may persist, with other levels. Only the nearest neighbours are listed, so longer bonds may be left out. HSE06 often makes so wide a gap too narrow, by a few tenths of an eV or, in the widest, by over 2 eV, so levels may lie further from one edge or both than is given, and one just inside the true gap may be missed. The edges' error also passes into the formation energies of charged states, and of those with a shallow or localised carrier.", "Another form of this crystal is 1 meV per atom lower, so this one may be unstable to a distortion that this supercell can't hold."]}, "run_times": {"this_property": ["Our DFT code, r²SCAN single point, 2 runs (8 atoms): 10 s (48 k-points) and 13 s (210 k-points) on 4 vCPUs.", "Our DFT code, r²SCAN single point with band energies, 3 runs (8 atoms): from 6 s (48 k-points, bands at 4 k-points) to 13 s (48 k-points, bands at 87 k-points) on 4 vCPUs (AMD EPYC), summing to 26 s.", "Our DFT code, HSE06 single point (8 atoms, 64 k-points): 44 s on 16 vCPUs (Intel Xeon).", "Our DFT code, r²SCAN DFPT Γ-point phonons, permittivity and Born charges with their ground state (8 atoms, 80 k-points, 350-point k-mesh for the density and further k-points of its own for the field's response): 2.2 min on 4 vCPUs (AMD EPYC 9R45).", "pydefect, finite-size charge corrections, 55 runs: 1 to 3 s each on 4 vCPUs (AMD EPYC), summing to 1.9 min.", "Its runs, timed or not, include those on the perfect crystal, and any on an element, but not those behind its hull of competing phases."]}}